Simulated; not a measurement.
{"formula": "CsLiSO4", "space_group": "Pnma", "property": "relaxed structure and ground state", "method": {"name": "RPBE", "program": "dft", "in_general": "The crystal is relaxed with density functional theory in a plane-wave PAW code, using RPBE, a GGA functional, with spin. DFT starts from a learned potential's guess (PET-MAD or PET-OMat) where that lies near the starting structure, and from the starting structure too where the guess goes far. A few collinear magnetic orders are tried wherever a moment survives, and the relaxation keeps the starting symmetry unless such an order lowers it. All this is at 0 K, for perfectly ordered crystals, without zero-point energy, spin–orbit coupling, a Hubbard U or long-range dispersion forces."}, "structure": {"cell": {"a": 9.311, "b": 5.635, "c": 9.876}, "sites": [["Cs", "4c", 0.0082, 0.25, 0.2021], ["Li", "4c", 0.3349, 0.25, 0.9102], ["S", "4c", 0.2066, 0.25, 0.579], ["O", "4c", 0.0477, 0.25, 0.6015], ["O", "4c", 0.2833, 0.25, 0.7126], ["O", "8d", 0.2493, 0.5327, 0.0002]], "relaxed_in": "RPBE", "starting_structure": "a measured one from the Crystallography Open Database", "before_relaxation": {"space_group": "Pnma", "cell": {"a": 8.82, "b": 5.456, "c": 9.456}, "sites": [["Cs", "4c", 0.0015, 0.25, 0.2157], ["Li", "4c", 0.331, 0.25, 0.916], ["S", "4c", 0.204, 0.25, 0.5831], ["O", "4c", 0.0412, 0.25, 0.594], ["O", "4c", 0.2632, 0.25, 0.726], ["O", "8d", 0.2391, 0.5325, 0.0101]]}}, "values": {"volume_Å3_per_atom": 18.5, "density_g_per_cm3": 3.02, "formation_energy_eV_per_atom": -1.758, "band_gap_eV": 5.05, "least_direct_gap_eV": 5.05, "magnetic_order": "none"}, "measured": ["Measured at an unlisted temperature: a = 8.820 Å, b = 5.456 Å and c = 9.456 Å (Doklady Akademii Nauk SSSR 247, 1384, 1979; COD 1530212). The relaxed volume is 13.9% larger. In the measured cell, the relaxed fractional coordinates put every atom within 0.22 Å of its measured place."], "notes_on_the_results": {"notes": ["Relaxed CsLiSO₄: space group Pnma, 28 atoms in the primitive cell, 18.50 Å³ per atom, 3.02 g/cm³", "Neighbours: Cs has 13 O (8 at 3.35 to 3.46 and 5 at 3.91 to 4.00 Å) and 2 Li at 3.78 Å [2 more O at 4.12 Å]. Li has 4 O (1 at 1.98, 2 at 1.99 and 1 at 2.01 Å) [LiO₄ tetrahedron, angles 100 to 115°]. S has 4 O (2 at 1.50 and 2 at 1.51 Å). O1 has 1 S at 1.50 Å, 1 Li at 1.98 Å and 2 Cs at 3.46 Å. O2 has 1 S at 1.50 Å, 1 Li at 2.01 Å and 2 Cs at 3.42 Å. O3 has 1 S at 1.51 Å, 1 Li at 1.99 Å and 3 Cs (1 at 3.35, 1 at 3.40 and 1 at 3.91 Å). The shortest Cs–S distance is 3.95 Å.", "DFT ends in this structure both from the starting structure and from a learned potential's guess.", "Formation energy: −1.758 eV per atom, from bcc Cs (space group Im-3m), bcc Li (space group Im-3m), orthorhombic S₈ (space group Fddd) and O₂ molecules.", "Magnetism: no moments survive from a start with parallel spins.", "Band gap (RPBE): 5.05 eV, direct, at Γ."]}, "run_times": {"this_calculation": ["The learned potential PET-MAD, first guess at the structure, which DFT may not use (28 atoms): 19 s on 4 vCPUs (Intel Xeon).", "RPBE single point, 3 runs (28 atoms): from 13 s (90 k-points) to 19 s (24 k-points, spin-polarised) on 4 vCPUs (AMD EPYC), summing to 51 s.", "RPBE relaxation, 2 runs (28 atoms): 43 s (16 k-points, 7 steps) and 3.9 min (24 k-points, 17 steps) on 4 vCPUs.", "RPBE relaxation, 2 runs (28 atoms, 24 k-points): 20 s (2 steps) and 47 s (9 steps) on 16 vCPUs (Intel Xeon).", "RPBE single point with band energies (28 atoms, 24 k-points, bands at 58 k-points): 26 s on 16 vCPUs (Intel Xeon).", "RPBE single point with band energies (28 atoms, 24 k-points, bands at 4 k-points): 9 s on 4 vCPUs (AMD EPYC).", "Together these used 49 vCPU-minutes."]}}